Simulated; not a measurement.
{"formula": "NiCu3", "space_group": "Cmmm", "property": "shifts of the vibrations at Γ with pressure", "method": {"name": "harmonic modes at Γ, from force constants by perturbation theory in r²SCAN, in cells with 2% less and more volume, with the shape and atoms relaxed", "program": "The DFT code, with our own scripts for the modes and their slopes", "known_error": "In our only test on a metal, Sb, the slope was nearly twice the measured one, while in 14 insulators without moments, half of 62 measured slopes, all under 10 cm⁻¹ per GPa, were met within 0.4."}, "notes": ["A Grüneisen parameter is −d ln ν/d ln V, and a slope is that times the frequency over the bulk modulus, both at zero pressure and 0 K.", "In our tests, two codes' Grüneisen parameters differed by up to 0.15 for lines above 170 cm⁻¹, and mostly by up to 0.4 for those from 90 to 150, and none under 90 was compared. For a line near 90 cm⁻¹ that pressure softens fast, they were −5.9 and −4.4.", "In our tests on 20 non-magnetic metals in r²SCAN, 1.5 times the k-points along each axis changed the highest line's Grüneisen parameter by 3% or less in 18, and by 10 and 14% in the other two.", "The k-points can move a metal's low modes far: in our tests a denser mesh raised one by half in one metal, and made a large imaginary one real in another."], "caution": "Some of these results are doubtful; see the notes after them.", "structure": {"cell": {"a": 5.038, "b": 7.007, "c": 2.521}, "sites": [["Ni", "2a", 0, 0, 0], ["Cu", "2b", 0.5, 0, 0], ["Cu", "4f", 0.25, 0.25, 0.5]], "relaxed_in": "r²SCAN", "starting_structure": "a calculated one from the Alexandria database"}, "values": {"highest_mode_slope_cm-1_per_GPa": 3.6, "highest_mode_gruneisen_parameter": 2.34, "least_gruneisen_parameter_of_modes_from_50_cm-1": 1.5, "modes": [{"frequency_cm-1": 122, "symmetry": "B3u", "allowed_in": "infrared", "gruneisen_parameter": 1.8, "slope_cm-1_per_GPa": 1.2, "kinetic_energy_and_motion": "Cu 88%"}, {"frequency_cm-1": 128, "symmetry": "B2u", "allowed_in": "infrared", "gruneisen_parameter": 1.6, "slope_cm-1_per_GPa": 1.1, "kinetic_energy_and_motion": "Cu 70%, Ni 30%"}, {"frequency_cm-1": 133, "symmetry": "Au", "allowed_in": "neither Raman nor infrared", "gruneisen_parameter": 1.6, "slope_cm-1_per_GPa": 1.2, "kinetic_energy_and_motion": "Cu 100%"}, {"frequency_cm-1": 136, "symmetry": "B1u", "allowed_in": "infrared", "gruneisen_parameter": 1.5, "slope_cm-1_per_GPa": 1.2, "kinetic_energy_and_motion": "Cu 54%, Ni 46%"}, {"frequency_cm-1": 197, "symmetry": "B1u", "allowed_in": "infrared", "gruneisen_parameter": 1.9, "slope_cm-1_per_GPa": 2.1, "kinetic_energy_and_motion": "Cu 69%, Ni 31%"}, {"frequency_cm-1": 198, "symmetry": "B3u", "allowed_in": "infrared", "gruneisen_parameter": 1.84, "slope_cm-1_per_GPa": 2.0, "kinetic_energy_and_motion": "Cu 72%, Ni 28%"}, {"frequency_cm-1": 274, "symmetry": "B2u", "allowed_in": "infrared", "gruneisen_parameter": 2.26, "slope_cm-1_per_GPa": 3.4, "kinetic_energy_and_motion": "Cu 68%, Ni 32%"}, {"frequency_cm-1": 277, "symmetry": "B2u", "allowed_in": "infrared", "gruneisen_parameter": 2.28, "slope_cm-1_per_GPa": 3.5, "kinetic_energy_and_motion": "Cu 86%"}, {"frequency_cm-1": 278, "symmetry": "B3u", "allowed_in": "infrared", "gruneisen_parameter": 2.34, "slope_cm-1_per_GPa": 3.6, "kinetic_energy_and_motion": "Cu 64%, Ni 36%"}], "bulk_modulus_GPa": 180, "percent_change_of_axes_for_1_percent_of_volume": {"a": 0.34, "b": 0.31, "c": 0.34}}, "ground_state": {"method": "r²SCAN", "program": "dft", "energy_above_hull_meV_per_atom": 24, "magnetic_order": "none"}, "notes_on_the_results": {"notes": ["If it's really a metal, free electrons largely hide the infrared lines.", "A separate calculation of its harmonic spectrum, by frozen waves, found no imaginary mode at its own wavevectors."]}, "run_times": {"this_property": ["r²SCAN relaxation in a fixed cell, 8 runs (4 atoms, 4,394 k-points, 1 step): 11 to 16 s each on 16 vCPUs, summing to 1.8 min.", "r²SCAN DFPT Γ-point phonons with their ground state, 3 runs (4 atoms, 4,394 k-points): 7.3 to 9.9 min each on 16 vCPUs, summing to 27 min.", "Together these used 7.6 vCPU-hours."]}}